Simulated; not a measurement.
{"formula": "MgGe2O5", "space_group": "P-1", "property": "point defect", "of": {"defect": "interstitial O"}, "method": {"name": "r²SCAN supercell at one k-point, searched from several starting structures in PBEsol, corrected for its size, and set against HSE06's band edges", "program": "VASP 6.6.1, with our DFT code for the band edges and the permittivity, and pydefect 0.10.1 for the correction"}, "notes": ["Charges from +2 to −2 were calculated, in a supercell of 80 atoms whose images lie 9.6 Å apart. There, at one mean-value k-point, away from Γ, VASP relaxed 16 defect structures with PBEsol, and then, with r²SCAN, the best at each charge that the defect held. A relaxation stops, often at its first step in the second functional, once it is predicted to gain under 4 meV more in the first or 8 meV in the second, and that gain is counted. One that runs out of steps may have up to 50 meV left. The size correction (after Kumagai and Oba) uses a static permittivity of 10.5 to 12.9 by axis.", "O₂ is taken as no richer than at 1000 K and 1 bar, and all else is at 0 K.", "The remaining notes are on the crystal's structure and ground state.", "The gap in r²SCAN is typically 20 to 30% too narrow, by our tests."], "caution": "Some of these results are doubtful; see the notes after them.", "values": {"host_band_gap_eV": 4.66, "stable_charges": [2, 1, 0, -1, -2], "transition_levels": [{"charges": "+2/+1", "above_valence_band_eV": 0.73, "below_conduction_band_eV": 3.93}, {"charges": "+1/0", "above_valence_band_eV": 1.08, "below_conduction_band_eV": 3.58}, {"charges": "0/-1", "above_valence_band_eV": 2.76, "below_conduction_band_eV": 1.9}, {"charges": "-1/-2", "above_valence_band_eV": 3.31, "below_conduction_band_eV": 1.36}], "formation_energy_with_fermi_level_at_valence_band_top_eV": {"+2": 1.95, "+1": 2.68, "0": 3.76, "-1": 6.53, "-2": 9.83}, "formation_energy_with_fermi_level_in_mid_gap_eV": 3.76, "growth_for_these_energies": {"favours_the_defect": "most", "chemical_potentials_from_elements_at_0_K_eV": {"O": -1.1}, "in_equilibrium_with": ["the phases into which the crystal would decompose, in its place", "O₂ gas at 1000 K and 1 bar"]}, "opposite_growth": {"chemical_potentials_from_elements_at_0_K_eV": {"O": -2.73}, "in_equilibrium_with": ["the phases into which the crystal would decompose, in its place", "elemental Ge", "solid GeO₂ from the Materials Project"], "adds_to_formation_energy_eV": 1.63}, "unpaired_electrons": {"+2": 0, "+1": 1, "0": 0, "-1": 1, "-2": 0}, "capture_of_a_carrier": {"charge_before": -1, "captures": "hole", "zero_phonon_line_eV": 2.76, "relaxation_energy_eV": 1.89, "mean_phonon_energy_meV": null, "huang_rhys_factor": null, "classical_barrier_to_nonradiative_capture_eV": null, "emission_peak_if_radiative_eV": 0.87, "emission_width_at_300_K_eV": 0.8}}, "structure": {"cell": {"a": 5.081, "b": 5.491, "c": 6.727, "alpha": 105.87, "beta": 97.64, "gamma": 111.55}, "sites": [["Mg", "2i", 0.3628, 0.7321, 0.2604], ["Ge", "1a", 0, 0, 0], ["Ge", "1b", 0, 0, 0.5], ["Ge", "2i", 0.3083, 0.678, 0.7593], ["O", "2i", 0.0087, 0.356, 0.1507], ["O", "2i", 0.1215, 0.9542, 0.2504], ["O", "2i", 0.2847, 0.8559, 0.5776], ["O", "2i", 0.3122, 0.359, 0.6218], ["O", "2i", 0.408, 0.1965, 0.0045]], "relaxed_in": "r²SCAN", "starting_structure": "a guess, made by putting other elements into another crystal's structure, and relaxing or resizing it with learned potentials"}, "ground_state": {"method": "r²SCAN", "program": "our DFT code", "energy_above_hull_meV_per_atom": 33, "magnetic_order": "none"}, "notes_on_the_results": {"notes": ["Aligned by the mean electrostatic potential, HSE06's valence-band top lies 0.89 eV below r²SCAN's, and its conduction-band bottom 0.30 eV above r²SCAN's, whose gap is 3.48 eV with the supercell's settings. Unless it is said below, a deep level stays put while those edges move, so its depth changes by that edge's shift.", "At a charge of −2, it has 1 Ge at 1.79 Å and 2 Mg at 2.01 to 2.16 Å, and one O atom has moved 1.1 Å away from it. At a charge of −1, with one unpaired electron and 62% of the atoms' spin on one O, it has 1 Ge at 1.89 Å, 2 O at 2.05 to 2.22 Å and 2 Mg at 2.06 to 2.33 Å, and one O atom has moved 0.8 Å away from it. At a charge of 0, it has 1 O at 1.53 Å. At a charge of +1, with one unpaired electron and 77% of the atoms' spin on two O, it has 1 O at 1.39 Å. At a charge of +2, it has 2 O at 1.44 to 1.47 Å.", "These energies put the crystal 33 meV per atom above its competing phases of other formulas, so it is taken as level with them, which narrows the chemical potentials' range or fixes them. From its element at 0 K, whatever else that would form, it costs 1.10 eV less.", "At a charge of −1 the defect can capture a hole from the valence-band top, which frees 2.76 eV. The atoms then rearrange, by 17.1 amu^½ Å in mass-weighted distance, and give 1.89 eV to phonons, so the emission peaks at 0.87 eV. Of that relaxation, 0.37 eV is the correction for the cell's size, mostly for the ions' polarisation beyond it. The motion and its forces are only those within the cell. An atom moves by 1.5 Å or more, so that distance is too long if a like site lies nearer. By the forces that set off that motion, the phonons' mean energy is 38 meV, and so the Huang–Rhys factor is 50. That makes the band 0.63 eV wide at half its height in the cold, and 0.80 eV at 300 K. The two states' parabolas cross 0.10 eV up, which is the classical barrier to capture without light. Any error in HSE06's gap passes into these energies. One pair of parabolas doesn't describe so long a move, so the phonons' energy, the Huang–Rhys factor and the barrier can't be trusted. The hole is taken from its band's edge, though by this method it first traps itself in this crystal, by 0.91 eV, which would lower the zero-phonon line by as much. In our tests in GaN, this method's emission peaks were 0.15 to 0.9 eV too low.", "The level (+2/+1) lies inside r²SCAN's own valence band, and would leave the gap if it moved with that edge to HSE06's. By this method, the last hole at a charge of +2 is bound hardly more deeply, if at all, than one that traps itself in the perfect crystal, which gains 0.91 eV with its self-interaction avoided. So it may belong or pass to the host, and that charge may not be stable. Each charge's spin was chosen at a k-point that splits degenerate levels, and in PBEsol unless another came close there, so a higher one may be the true one. Only its likeliest places were calculated, so a lower one may have been missed. Only the nearest neighbours are listed, so longer bonds may be left out. HSE06 often makes so wide a gap too narrow, by a few tenths of an eV or, in the widest, by over 2 eV, so levels may lie further from one edge or both than is given, and one just inside the true gap may be missed. The edges' error also passes into the formation energies of charged states, and of those with a shallow or localised carrier.", "The remaining notes are on the crystal's structure and ground state.", "Learned potentials relaxed some other structures of this formula and put them higher, and DFT didn't calculate them, so one may still be lower."], "on_the_method": {"known_error": "This sort of defect wasn't checked systematically, but donors' levels deeper than 0.1 eV were 0.4 eV from measured ones on average, and anion vacancies' 0.6 eV; formation energies were 0.5 eV off for Schottky and Frenkel pairs, nearly all in halides, and a like calculation of neutral oxygen vacancies was 0.8 eV off."}}, "run_times": {"this_property": ["Our DFT code, r²SCAN single point (16 atoms, 60 k-points): 7 s on 4 vCPUs (AMD EPYC).", "Our DFT code, HSE06 single point with band energies (16 atoms, 48 k-points, bands at 1 k-point): 63 s on 16 vCPUs (AMD EPYC).", "Our DFT code, r²SCAN single point with band energies (16 atoms, 120 k-points, bands at 4 k-points): 7 s on 16 vCPUs (AMD EPYC).", "Our DFT code, r²SCAN DFPT Γ-point phonons, permittivity and Born charges with their ground state (16 atoms, 60 k-points, further k-points of its own for the field's response): 37 s on 16 vCPUs (AMD EPYC).", "pydefect, finite-size charge corrections, 16 runs: 2 to 3 s each on 4 vCPUs (AMD EPYC), summing to 38 s.", "Its runs, timed or not, include those on the perfect crystal, and any on an element, but not those behind its hull of competing phases."]}}